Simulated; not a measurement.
{"formula": "Sr3WO6", "space_group": "P2_1/c", "property": "point defect", "of": {"defect": "N on O's site", "site": ["O", "4e", 0.385, 0.0467, 0.2828]}, "method": {"name": "r²SCAN supercell at one k-point, searched from several starting structures in PBEsol, corrected for its size, and set against HSE06's band edges", "program": "VASP 6.6.1, with our DFT code for the band edges and the permittivity, and pydefect 0.10.1 for the correction", "known_error": "Twenty-four acceptors' levels were 0.26 eV from measured ones on average, and mostly too deep; formation energies were 0.5 eV off for Schottky and Frenkel pairs, nearly all in halides, and a like calculation of neutral oxygen vacancies was 0.8 eV off."}, "notes": ["The band edges are HSE06's, by our DFT code, 4.5 eV apart. Aligned by the mean electrostatic potential, HSE06's valence-band top lies 0.74 eV below r²SCAN's, and its conduction-band bottom 0.38 eV above r²SCAN's, whose gap is 3.41 eV with the supercell's settings. These values leave out spin–orbit coupling, which narrows the ground state's gap by 0.05 eV. Unless it is said below, a deep level stays put while those edges move, so its depth changes by that edge's shift.", "Only the nearest neighbours are listed, so longer bonds may be left out.", "The remaining notes are on the crystal's structure and ground state.", "In a wide-gap oxide of Ti, V, Nb, Ta, Mo or W, the gap in r²SCAN is typically 0 to 15% below the measured edge of absorption, by our tests."], "caution": "Some of these results are doubtful; see the notes after them.", "values": {"stable_charges": null, "transition_levels": null, "formation_energy_with_fermi_level_at_valence_band_top_eV": null, "formation_energy_with_fermi_level_in_mid_gap_eV": null}, "structure": {"cell": {"a": 5.821, "b": 6.07, "c": 10.18, "beta": 124.89}, "sites": [["Sr", "2a", 0, 0, 0], ["Sr", "4e", 0.2314, 0.0519, 0.7454], ["W", "2d", 0.5, 0, 0.5], ["O", "4e", 0.1858, 0.1731, 0.4552], ["O", "4e", 0.2697, 0.7371, 0.4355], ["O", "4e", 0.385, 0.0467, 0.2828]], "relaxed_in": "r²SCAN", "starting_structure": "a calculated one from the Materials Project"}, "ground_state": {"method": "r²SCAN", "program": "our DFT code", "energy_above_hull_meV_per_atom": 6, "magnetic_order": "none"}, "notes_on_the_results": {"notes": ["Charges from +3 to −1 were calculated, in a supercell of 80 atoms whose images lie 11.6 Å apart. There, at one mean-value k-point, away from Γ, VASP relaxed 19 defect structures with PBEsol, and then, with r²SCAN, the best at each charge that the defect held. A relaxation stops, often at its first step in the second functional, once it is predicted to gain under 4 meV more in the first or 8 meV in the second, and that gain is counted. One that runs out of steps may have up to 50 meV left. The size correction (after Kumagai and Oba) uses a static permittivity of 18 to 25 by axis. Of two sites it is on the one that is lowest at a charge of −1, by 0.04 eV in PBEsol. Its other charges were started only there, and on another site its levels may differ.", "The defect's levels aren't settled, since at a charge of +3 the whole cell rearranged. Started from the same rearrangement, the perfect supercell gains nothing that matters in PBEsol, so the rearrangement is the defect's own, and reaches too far for this cell.", "The study goes on without counting those runs of the defect, so none of the numbers below is settled. As the Fermi level rises through the gap, the defect's charge goes from +3 to +2, then −1. (+3/+2) lies 0.59 eV above the valence-band top and 3.94 eV below the conduction-band bottom. (+2/−1) lies 1.92 eV above the valence-band top and 2.61 eV below the conduction-band bottom. It takes more than one electron at once (negative U), and there the charge +1 lies 0.03 eV higher and 0 lies 0.16 eV higher. A missing state could only deepen the acceptor level.", "At a charge of −1, it has 1 W at 1.80 Å and 3 Sr at 2.53 to 2.64 Å, where O had 1 W at 1.93 Å and 3 Sr at 2.45 to 2.55 Å, and lies 0.3 Å off the site. At a charge of +2, with one unpaired electron and 63% of the atoms' spin on one N, it has 1 O at 1.37 Å, 1 W at 2.06 Å and 1 Sr at 2.65 Å, where O had 1 W at 1.93 Å and 3 Sr at 2.45 to 2.55 Å (of which 2 Sr are now 3.33 to 3.64 Å away), and lies 1.2 Å off the site. At a charge of +3, it has 2 O at 1.42 to 1.50 Å and 1 W at 2.00 Å, where O had 1 W at 1.93 Å and 3 Sr at 2.45 to 2.55 Å (of which 3 Sr are now 2.75 to 3.97 Å away), and lies 1.5 Å off the site.", "Formation energy, not settled: 1.79 eV with the Fermi level in mid-gap (−2.30 eV at the valence-band top and −0.47 eV at the conduction-band bottom), under the conditions of growth that favour the defect most, with chemical potentials, counted from the elements at 0 K, of −1.03 eV for N and −3.92 eV for O, in equilibrium with N₂ gas at 1000 K and 1 bar, solid SrO from the Materials Project and solid Sr₂W₂O₃N₃ from our own calculations. Where the energy is below zero, the defect would form until it had moved the Fermi level.", "At a charge of 0 the defect can capture an electron from the conduction-band bottom, which frees 2.76 eV. Its luminescence isn't settled, since its levels aren't, so these numbers are only for information. The atoms then move, by 4.2 amu^½ Å in mass-weighted distance, and give 1.56 eV to phonons, so the emission peaks at 1.21 eV. Of that relaxation, 0.39 eV is the correction for the cell's size, mostly for the ions' polarisation beyond it. The motion and its forces are only those within the cell. By the forces that set off that motion, the phonons' mean energy is 50 meV, and so the Huang–Rhys factor is 31. That makes the band 0.66 eV wide at half its height in the cold, and 0.76 eV at 300 K. The two states' parabolas cross 0.23 eV up, which is the classical barrier to capture without light. Any error in HSE06's gap passes into these energies. This capture is at the level (0/−1), 1.76 eV above the valence-band top and 2.76 eV below the conduction-band bottom. That isn't among the levels above, since the state at a charge of 0 misses being stable by 0.16 eV where it comes nearest. In that state, with one unpaired electron and 61% of the atoms' spin on one N, it has 1 W at 1.95 Å and 3 Sr at 2.58 to 2.67 Å, where O had 1 W at 1.93 Å and 3 Sr at 2.45 to 2.55 Å.", "At a charge of +3 at least one starting structure didn't settle, or rearranged the whole cell, and is left out. It didn't settle on every site, so a lower one may have been missed.", "These further numbers aren't settled. Another state at a charge of +3 isn't counted, since the whole cell rearranged. If it is counted, then by r²SCAN's own states, at +3, +2, +1, 0 and −1, (+3/+2) lies 1.22 eV above the valence-band top.", "The remaining notes are on the crystal's structure and ground state.", "The crystal lies 6 meV per atom above another structure of this formula, one from the Materials Project in space group P1."]}, "run_times": {"this_property": ["Our DFT code, r²SCAN single point (20 atoms, 36 k-points): 14 s on 4 vCPUs (AMD EPYC).", "Our DFT code, HSE06 single point with band energies (20 atoms, 24 k-points, bands at 5 k-points): 94 s on 16 vCPUs (AMD EPYC).", "Our DFT code, r²SCAN single point with band energies (20 atoms, 64 k-points, bands at 4 k-points): 21 s on 4 vCPUs (AMD EPYC).", "Our DFT code, r²SCAN DFPT Γ-point phonons, permittivity and Born charges with their ground state (20 atoms, 36 k-points, further k-points of its own for the field's response): 51 s on 16 vCPUs (AMD EPYC).", "pydefect, finite-size charge corrections, 23 runs: 2 to 3 s each on 4 vCPUs, summing to 50 s.", "Its runs, timed or not, include those on the perfect crystal, and any on an element, but not those behind its hull of competing phases."]}}